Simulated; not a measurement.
{"formula": "C12H14AgN3O3S", "space_group": "Pc", "property": "relaxed structure and formation energy", "method": {"name": "r²SCAN+rVV10", "program": "dft", "known_error": "On molecular and organic crystals with hydrogen in our tests, none with a Hubbard U, it put 14 formation energies 0.1 eV per atom below their measured enthalpies, and made volumes 5% too small, on average. Its competing phases and elements may have used any of our builds. Put on one zero, their energies agreed within 0.13 meV per atom in nine of ten, but about one magnetic run in fifty ended in another state."}, "notes": ["DFT took every step of the relaxation. No distortion of lower symmetry was looked for, except any that an order of spins or orbitals brings, so the crystal may be unstable against one.", "The hull is built from a list of measured and predicted phases of these elements, in the same method. Most of those were relaxed by a learned potential and then loosely by DFT, which in a few left the potential's cell as it was.", "In our tests the cohesive energies of 22 transition metals missed by 0.4 eV per atom on average, and a compound carries its elements' errors in proportion.", "The formation energy leaves out zero-point energy, which matters with so much hydrogen, and in our tests those of compounds rich in N–H bonds lay 0.06 to 0.19 eV per atom below their measured enthalpies.", "An organic compound can lie far above the hull and still keep, since its bonds change only over high barriers.", "The groups are judged by their atoms' distances, and leave out bonds to metals.", "A label such as C1 counts that element's sites, in the structure's order.", "The formation energy is relative to fcc Ag, graphite, O₂ molecules, N₂ molecules, H₂ molecules and orthorhombic S₈.", "Our list of phases has no other structure of this formula, so none was compared.", "r²SCAN+rVV10 puts Cu's and Ag's filled d levels too high, so such a compound's gap is typically 0.6 to 1.1 eV too narrow, and can close."], "structure": {"cell": {"a": 8.451, "b": 7.373, "c": 12.483, "beta": 124.88}, "sites": [["Ag", "2a", -0.0013, 0.0388, 0.0011], ["C", "2a", 0.268, 0.3189, 0.6356], ["C", "2a", 0.3046, 0.1721, 0.9394], ["C", "2a", 0.346, 0.3579, 0.9612], ["C", "2a", 0.3846, 0.1547, 0.7037], ["C", "2a", 0.3957, 0.1531, 0.2375], ["C", "2a", 0.4572, 0.0472, 1.0005], ["C", "2a", 0.5351, 0.417, 0.0371], ["C", "2a", 0.5844, 0.1594, 0.7919], ["C", "2a", 0.596, 0.1488, 0.3241], ["C", "2a", 0.6463, 0.1076, 0.0771], ["C", "2a", 0.6865, 0.2928, 0.0938], ["C", "2a", 0.7122, 0.3141, 0.3899], ["O", "2a", 0.0462, 0.2627, 0.2922], ["O", "2a", 0.9177, 0.436, 0.7027], ["O", "2a", 0.9773, 0.3496, 0.0809], ["N", "2a", 0.1142, 0.1146, 0.8634], ["N", "2a", 0.2915, 0.0042, 0.1785], ["N", "2a", 0.6883, 0.0106, 0.8516], ["H", "2a", 0.0229, 0.2114, 0.7998], ["H", "2a", 0.0921, -0.0116, 0.8235], ["H", "2a", 0.1883, 0.3028, 0.5296], ["H", "2a", 0.2282, 0.4544, 0.9167], ["H", "2a", 0.1618, 0.3414, 0.6578], ["H", "2a", 0.3584, 0.4391, 0.6636], ["H", "2a", 0.3154, 0.2782, 0.2157], ["H", "2a", 0.425, 0.0969, 0.4856], ["H", "2a", 0.5675, 0.4393, 0.553], ["H", "2a", 0.6633, 0.286, 0.8165], ["H", "2a", 0.6202, 0.4328, 0.3638], ["H", "2a", 0.8137, 0.3383, 0.3636], ["H", "2a", 0.7636, 0.01, 0.1224], ["H", "2a", 0.7973, 0.2992, 0.4961], ["S", "2a", 0.9254, 0.373, 0.1742]], "relaxed_in": "r²SCAN+rVV10", "before_relaxation": {"source": "a measured one from the Crystallography Open Database", "space_group": "Pc", "cell": {"a": 8.64, "b": 7.446, "c": 12.951, "beta": 125.68}, "sites": [["Ag", "2a", 0, 0.0522, 0], ["C", "2a", 0.2688, 0.3174, 0.6374], ["C", "2a", 0.3042, 0.1761, 0.9396], ["C", "2a", 0.3475, 0.3596, 0.9595], ["C", "2a", 0.3859, 0.1541, 0.7044], ["C", "2a", 0.4007, 0.1506, 0.2372], ["C", "2a", 0.4529, 0.0525, 0.9987], ["C", "2a", 0.5356, 0.4152, 0.0354], ["C", "2a", 0.5806, 0.1605, 0.7925], ["C", "2a", 0.5975, 0.1428, 0.3241], ["C", "2a", 0.6399, 0.1082, 0.074], ["C", "2a", 0.683, 0.2911, 0.0916], ["C", "2a", 0.7146, 0.3083, 0.3887], ["O", "2a", 0.0343, 0.2565, 0.2881], ["O", "2a", 0.9166, 0.4445, 0.7026], ["O", "2a", 0.9735, 0.3434, 0.0874], ["N", "2a", 0.1136, 0.1212, 0.8666], ["N", "2a", 0.2947, 0.0044, 0.1765], ["N", "2a", 0.6879, 0.015, 0.8528], ["H", "2a", 0.0594, 0.185, 0.8216], ["H", "2a", 0.0954, 0.007, 0.8296], ["H", "2a", 0.1372, 0.2839, 0.5798], ["H", "2a", 0.2498, 0.4441, 0.9217], ["H", "2a", 0.2829, 0.4013, 0.6986], ["H", "2a", 0.3109, 0.372, 0.5906], ["H", "2a", 0.3401, 0.2611, 0.2204], ["H", "2a", 0.4256, 0.0697, 0.4872], ["H", "2a", 0.5635, 0.4628, 0.549], ["H", "2a", 0.6408, 0.2715, 0.8111], ["H", "2a", 0.6739, 0.3643, 0.4359], ["H", "2a", 0.6981, 0.3906, 0.3259], ["H", "2a", 0.7376, 0.0238, 0.1131], ["H", "2a", 0.8466, 0.2758, 0.4456], ["S", "2a", 0.9211, 0.3671, 0.175]]}}, "values": {"formation_energy_eV_per_atom": -0.216, "energy_above_hull_meV_per_atom": 204, "cohesive_energy_eV_per_atom": 4.76, "band_gap_eV": 1.85, "gap_is_direct": true, "least_direct_gap_eV": 1.85, "density_g_per_cm3": 2.02, "volume_Å3_per_atom": 9.38, "magnetic_order": "none", "covalent_groups_of_non_metals_per_formula_unit": {"C6H8N2": 1, "C6H6NO3S": 1}, "dimensions_of_bonding": 2, "is_polar": true, "nearest_neighbours_Å": {"N–H": 1.02, "C–H": 1.08, "C–N": 1.33, "C–C": 1.38, "O–S": 1.46, "Ag–N": 2.19}, "neighbours": {"Ag": "3 N (1 at 2.19, 1 at 2.20 and 1 at 2.48 Å, the nearest two 163° apart) and 1 O at 2.55 Å [AgN₃O, with angles of 90 to 163°]", "C1 and C12": "3 H at 1.09 to 1.10 Å and 1 C at 1.48 Å", "C2, C4 and C9": "1 N at 1.34 to 1.39 Å and 2 C at 1.39 to 1.48 Å", "C3, C6, C7 and C10": "1 H at 1.08 to 1.09 Å and 2 C at 1.38 to 1.40 Å (C–C–C 120°)", "C5 and C8": "1 H at 1.08 Å, 1 N at 1.33 Å and 1 C at 1.39 Å (N–C–C 122°)", "C11": "2 C at 1.39 Å (120° apart) and 1 S at 1.77 Å", "O1 and O2": "1 S at 1.46 to 1.47 Å", "O3": "1 S at 1.47 Å and 1 Ag at 2.55 Å (S–O–Ag 122°)", "N1": "2 H at 1.02 Å (114° apart), 1 C at 1.39 Å and 1 Ag at 2.48 Å (C–N–Ag 111°)", "N2 and N3": "2 C at 1.33 to 1.34 Å (118° apart) and 1 Ag at 2.19 to 2.20 Å", "H1 and H2": "1 N at 1.02 Å, facing 1 O at 1.89 to 1.94 Å (N–H···O 163°)", "H3, H4, H5, H6, H7, H8, H9, H10, H11, H12, H13 and H14": "1 C at 1.08 to 1.10 Å", "S": "3 O (1 at 1.46 and 2 at 1.47 Å) and 1 C at 1.77 Å"}, "lowest_mixture_of_other_formulas": [{"formula": "(NH4)2CO3·H2O", "space_group": "Pnma", "share_of_atoms": 0.333, "formation_energy_eV_per_atom": -0.855, "structure_is_from": "OQMD"}, {"formula": "C", "share_of_atoms": 0.333}, {"formula": "(NH4)2S", "space_group": "Fm-3m", "share_of_atoms": 0.27, "formation_energy_eV_per_atom": -0.377, "structure_is_from": "OQMD"}, {"formula": "H2O", "space_group": "R-3", "share_of_atoms": 0.029, "formation_energy_eV_per_atom": -1.067, "structure_is_from": "the Materials Project"}, {"formula": "Ag", "share_of_atoms": 0.02}, {"formula": "Ag2S", "space_group": "P2_1/c", "share_of_atoms": 0.015, "formation_energy_eV_per_atom": -0.107, "structure_is_from": "the Materials Project"}], "energy_above_that_mixture_meV_per_atom": 204}, "measured": ["The calculation began from the structure of COD 4338871 (Liu et al., Inorganic chemistry, 2007, doi:10.1021/ic070147s)."], "notes_on_the_results": {"notes": ["Its volume ends 6% smaller than in the measured structure from which it began. The calculation leaves out thermal and zero-point expansion.", "Through its 1 O and 3 N, Ag shares a corner with 1 S. Through its 3 O, S shares a corner with 1 Ag. That count leaves out C.", "The strongest bonds, judged by their lengths, form layers, and the shortest contact between those is O–H at 1.94 Å. Between atoms other than H it is O–N at 2.93 Å.", "No moments survive from a start with parallel spins.", "The band gap is direct, at the zone-boundary point k = (0.5, 0, 0). Here k is in the reciprocal axes of the conventional cell."]}, "run_times": {"relaxation_and_ground_state": ["The learned potential PET-MAD, first guess at the structure, which DFT may not use (68 atoms): 89 s on 4 vCPUs (AMD EPYC).", "r²SCAN+rVV10 single point, 2 runs (68 atoms, 18 k-points, spin-polarised): 26 to 29 s each on 16 vCPUs (AMD EPYC).", "r²SCAN+rVV10 relaxation, 7 runs (68 atoms): from 20 s (18 k-points, 2 steps) to 57 s (18 k-points, 9 steps) on 16 vCPUs (AMD EPYC), summing to 4.4 min.", "r²SCAN+rVV10 single point with band energies, 3 runs (68 atoms, 18 k-points): from 23 s (bands at 10 k-points) to 42 s (bands at 45 k-points) on 16 vCPUs (AMD EPYC), summing to 1.7 min.", "Together these used 2.0 vCPU-hours."]}}